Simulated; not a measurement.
{"formula": "SrTe2O5", "space_group": "P2_1/c", "property": "spin–orbit splittings at the band edges", "method": {"name": "r²SCAN with spin–orbit coupling", "program": "dft", "known_error": "In our tests on 11 semiconductors with no atom heavier than tellurium, r²SCAN's split-off energies were typically 5% under the measured ones (in Carrier and Wei, arXiv:cond-mat/0403409), while its gaps are usually too narrow, and its spin splittings have had only one test against measurement (Sakano et al., arXiv:1205.3005)."}, "notes": ["The bands, and so the gap, were made self-consistent with spin–orbit coupling, with no atom moved.", "The crystal has an inversion, which with time reversal keeps every level twofold, so no band's spins are split.", "The remaining notes are on the crystal's structure and ground state.", "The gap in r²SCAN is typically 20 to 30% too narrow, by our tests."], "structure": {"cell": {"a": 9.54, "b": 6.009, "c": 11.636, "beta": 115.49}, "sites": [["Sr", "4e", 0.015, 0.2118, 0.1394], ["Te", "4e", 0.267, 0.6808, 0.215], ["Te", "4e", 0.3504, 0.1328, 0.4892], ["O", "4e", 0.1133, 0.6477, 0.5943], ["O", "4e", 0.1607, 0.5187, 0.2883], ["O", "4e", 0.2051, 0.5145, 0.848], ["O", "4e", 0.2281, 0.0655, 0.5939], ["O", "4e", 0.4791, 0.6097, 0.0838]], "relaxed_in": "r²SCAN", "starting_structure": "a guess, made by putting other elements into another crystal's structure, and relaxing or resizing it with learned potentials"}, "values": {"r²SCAN_gap_without_the_coupling_eV": 4.04, "r²SCAN_gap_with_the_coupling_eV": 4.03, "valence_top_at": "Γ", "conduction_bottom_at": "Γ", "valence_spin_splitting_meV": 0, "valence_spin_splitting_coefficient_α_eV_Å": 0, "conduction_spin_splitting_meV": 0, "conduction_spin_splitting_coefficient_α_eV_Å": 0}, "ground_state": {"method": "r²SCAN", "program": "dft", "energy_above_hull_meV_per_atom": 0, "magnetic_order": "none"}, "notes_on_the_results": {"notes": ["Without the coupling, neither edge is a threefold level that lies clear of the other bands, so no split-off energy is given."]}, "run_times": {"this_property": ["r²SCAN+SOC single point with band energies (32 atoms, 16 k-points, with a search for the band edges over many further k-points): 34 s on 16 vCPUs (AMD EPYC)."]}}